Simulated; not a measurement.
{"formula": "CoTiO3", "space_group": "R-3", "property": "relaxed structure and ground state", "method": {"name": "optB86b-vdW", "program": "VASP 6.6.1", "in_general": "The crystal is relaxed with density functional theory in VASP, a plane-wave PAW code, using optB86b-vdW, a nonlocal van der Waals functional, with spin. DFT starts from a learned potential's guess (PET-MAD or PET-OMat) where that lies near the starting structure, and from the starting structure too where the guess goes far. A few collinear magnetic orders are tried wherever a moment survives, and the relaxation keeps the starting symmetry unless such an order lowers it. All this is at 0 K, for perfectly ordered crystals, without zero-point energy, spin–orbit coupling or a Hubbard U. VASP gives the energies, forces and stresses, and our own optimiser moves the atoms and the cell, with the stress corrected for the finite cutoff.", "caveats": ["This functional's exchange is a GGA's, which makes a magnetic insulator's gap far too narrow, or closes it. In our test rev-vdW-DF2 gave NiCl₂ 1.0 eV, where HSE06 gave 4.2.", "The ground state's runs didn't search the filling of the open d or f shell, so a state of lower energy, perhaps with a gap, may have been missed."]}, "notes": ["This functional's exchange is a GGA's, which makes a magnetic insulator's gap far too narrow, or closes it. In our test rev-vdW-DF2 gave NiCl₂ 1.0 eV, where HSE06 gave 4.2."], "values": {"volume_Å3_per_atom": 10.12, "density_g_per_cm3": 5.08, "formation_energy_eV_per_atom": -2.255, "band_gap_eV": 0.0, "magnetic_order": "antiferromagnetic", "net_spin_moment_μB_per_formula_unit": 0.0, "largest_atomic_spin_moment_μB": 2.41}, "structure": {"cell": {"a": 5.025, "c": 13.883}, "sites": [["Co", "6c", 0, 0, 0.149], ["Ti", "6c", 0, 0, 0.3545], ["O", "18f", 0.0182, 0.3647, 0.9199]], "relaxed_in": "optB86b-vdW", "starting_structure": "a measured one from the Crystallography Open Database", "before_relaxation": {"space_group": "R-3", "cell": {"a": 5.065, "c": 13.92}, "sites": [["Co", "6c", 0, 0, 0.1451], ["Ti", "6c", 0, 0, 0.3535], ["O", "18f", 0.0203, 0.3777, 0.9217]]}}, "measured": ["Measured at an unlisted temperature: a = 5.065 Å and c = 13.920 Å (Newnham et al., Acta Crystallographica 17, 240, 1964; COD 2310633). The relaxed volume is 1.8% smaller. In the measured cell, the relaxed fractional coordinates put every atom within 0.07 Å of its measured place."], "notes_on_the_results": {"notes": ["Relaxed CoTiO₃: space group R-3, 10 atoms in the primitive cell, 10.12 Å³ per atom, 5.08 g/cm³", "Neighbours: Co has 6 O (3 at 2.03 and 3 at 2.12 Å) [CoO₆ octahedron, angles 79 to 100°]. Ti has 6 O (3 at 1.88 and 3 at 2.09 Å) [TiO₆ octahedron, uneven bonds, angles 80 to 102°]. O has 2 Ti at 1.88 and 2.09 Å and 2 Co at 2.03 and 2.12 Å. The shortest Co–Ti distance is 2.85 Å, Co–Co 2.94 Å and Ti–Ti 2.96 Å.", "Formation energy: −2.255 eV per atom, from ferromagnetic hcp Co (space group P6_3/mmc), ω-Ti (space group P6/mmm; optB86b-vdW puts this form 11 meV per atom lower than hcp Ti) and O₂ molecules.", "Magnetism: undecided, since the lowest states are too close to rank with confidence. One has a net moment of 3.0 μB per formula unit, and the results here are for another, which is antiferromagnetic, with no net moment. Spins are parallel out to 2.94 Å, and opposed in all of the Co–Co pairs at 4.14 Å and in none at 5.02 Å. The spins form alternating (001) layers, 4.6 Å apart. The moments within atomic spheres, whose radii are about 0.4 of each atom's shortest bond and so grow with it, are Co ±2.41, Ti ±0.06, O ±0.09 μB.", "This is the lowest state found from 14 collinear starts. On the structure relaxed from parallel spins, rougher runs with fewer k-points give the states these energies in meV per Co, by the share of Co–Co pairs that are opposed: this order (none at 2.94 Å and all at 4.14 Å), −5.5; parallel, 0; 1/6 at 2.94 Å and all at 4.14 Å, +12.9; 1/3 at 2.94 Å and none at 4.14 Å, +27; all at 2.94 Å and all at 4.14 Å, +96. With the full k-points, and relaxed only where that promised a gain, this state lies 4.8 meV per Co below parallel spins. Relaxing this order promised next to no gain, so its structure is the one to which the parallel start relaxed. The list leaves out further states, from +28 up.", "The Co ions lie on a symmetry axis with their d level partly filled. Uniform strains that split it led to no clearly lower state, but no run started from a Jahn–Teller distortion that alternates from ion to ion. So optB86b-vdW could have missed a gap that needs such a distortion, or an order of the orbitals or charges.", "Band gap (optB86b-vdW): none, so it is a metal. The density of states at the Fermi level, averaged over about 0.1 eV, is 0.37 per eV per atom."]}, "run_times": {"this_calculation": ["VASP, optB86b-vdW single point, 13 runs (10 atoms): from 59 s (162 k-points, light settings) to 14 min (98 k-points, spin-polarised, light settings) on 16 vCPUs, summing to 41 min.", "VASP, optB86b-vdW single point, 12 runs (spin-polarised): from 2.0 min (20 atoms, 81 k-points, light settings) to 26 min (40 atoms, 64 k-points, light settings) on 32 vCPUs, summing to 89 min.", "The learned potential PET-OMat, finite-difference Hessian to precondition DFT's relaxation, 3 runs: from 8 s (10 atoms) to 13 s (20 atoms) on 4 vCPUs (AMD EPYC), summing to 31 s.", "VASP, optB86b-vdW relaxation, 2 runs (10 atoms, 6×6×6 k-mesh): 6.6 min (6 steps) and 10 min (spin-polarised, 4 steps) on 16 vCPUs.", "VASP, optB86b-vdW relaxation (20 atoms, 96 k-points, spin-polarised, 8 steps): 45 min on 32 vCPUs (AMD EPYC).", "VASP, optB86b-vdW single point with band energies (20 atoms, 256 k-points, bands at 118 k-points, spin-polarised): 26 min on 32 vCPUs (AMD EPYC).", "Together these used 101 vCPU-hours."]}}